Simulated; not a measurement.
{"material": "amorphous Ge₇₅Nb₁₈Bi₇ oxide", "nominal_atomic_percent": {"Bi": 2.29, "Ge": 24.55, "Nb": 5.89, "O": 67.27}, "how_its_cells_were_made": "The learned potential PET-MAD-S 1.6 cooled 6 melts of about 99 atoms (starting temperature 3300 to 3600 K) at 72 to 79 K/ps, with its pressure corrected to DFT's, to 45% of their starting temperature, and then to 300 K in a few ps. VASP, in r²SCAN+rVV10 without spin, then relaxed each glass's atoms and volume at 0 K. Springs kept the hot anions from pairing. So fast a quench leaves more disorder than a real glass has, and the composition may really crystallise or unmix.", "cell": "Number 6 of 6. One cell's values scatter about the glass's.", "atoms_in_the_cell": {"Bi": 2, "Ge": 24, "Nb": 6, "O": 66}, "structure": {"method": "A learned potential's quench, last relaxed in r²SCAN+rVV10 by our DFT code.", "cubic_cell_side_angstrom": 11.858, "positions_angstrom": {"Bi": [[6.04, 0.04, 5.09], [7.32, 4.81, 7.66]], "Ge": [[0.77, 9.75, 10.72], [0.82, 9.63, 3.54], [3.49, 9.5, 5.95], [8.35, 8.2, 5.01], [1.52, 2.04, 0.65], [4.19, 4.77, 7.34], [0.3, 7.72, 1.24], [1.96, 6.73, 6.26], [10.88, 0.45, 10.95], [5.98, 7.92, 7.19], [10.49, 8.53, 9.0], [0.54, 4.92, 0.01], [9.14, 3.07, 3.51], [9.2, 7.76, 0.14], [10.57, 3.45, 5.8], [1.85, 5.46, 9.11], [3.2, 11.48, 11.56], [10.44, 10.51, 5.47], [1.15, 11.64, 6.58], [9.66, 1.38, 8.21], [10.73, 6.51, 6.25], [9.3, 4.58, 0.65], [7.57, 3.0, 10.35], [6.35, 0.1, 11.07]], "Nb": [[11.79, 0.87, 3.43], [8.78, 0.64, 1.52], [3.98, 10.55, 2.82], [1.31, 2.86, 7.32], [7.37, 9.75, 2.19], [7.77, 10.48, 8.14]], "O": [[1.27, 1.74, 2.35], [10.35, 7.53, 7.6], [10.48, 1.28, 1.97], [8.94, 9.66, 5.88], [8.81, 3.56, 5.17], [2.64, 10.77, 6.79], [2.1, 10.82, 10.38], [9.11, 10.8, 2.01], [1.19, 5.96, 10.62], [10.78, 4.31, 11.6], [5.7, 6.25, 7.68], [9.5, 6.91, 5.06], [4.7, 10.15, 4.83], [7.16, 8.62, 8.26], [0.55, 3.61, 5.81], [0.23, 11.03, 2.65], [8.26, 3.28, 0.08], [2.97, 10.63, 1.21], [10.25, 0.06, 4.49], [5.47, 9.53, 2.16], [1.22, 8.49, 11.82], [11.47, 10.86, 6.87], [8.59, 6.14, 0.4], [9.9, 7.65, 10.4], [9.25, 0.77, 11.5], [2.98, 1.32, 0.03], [3.04, 3.32, 7.08], [7.89, 8.83, 0.54], [3.56, 5.16, 8.96], [2.41, 10.22, 3.99], [10.85, 0.65, 9.23], [0.94, 3.96, 8.79], [9.41, 4.38, 2.39], [10.81, 2.66, 4.09], [6.79, 7.75, 5.63], [4.42, 8.66, 7.2], [11.42, 9.26, 4.69], [6.48, 10.75, 6.81], [1.74, 3.74, 0.36], [0.29, 9.03, 9.21], [10.48, 8.19, 1.26], [8.65, 0.26, 7.37], [1.14, 8.18, 2.68], [9.49, 9.91, 8.75], [0.21, 1.58, 11.48], [8.05, 8.4, 3.3], [4.78, 11.24, 10.91], [7.2, 11.17, 9.77], [6.98, 11.69, 0.82], [8.67, 2.61, 8.99], [1.4, 1.03, 7.76], [0.41, 6.0, 1.36], [11.28, 10.66, 11.39], [10.32, 4.91, 6.81], [6.34, 1.8, 10.66], [5.61, 3.78, 7.05], [1.01, 0.63, 5.02], [7.21, 10.94, 3.7], [3.4, 5.75, 6.08], [2.33, 8.26, 5.52], [6.9, 4.45, 9.68], [10.73, 2.21, 7.08], [4.6, 0.31, 3.07], [8.05, 1.87, 2.88], [1.43, 6.7, 7.95], [0.42, 6.45, 5.45]]}}, "density": {"method": "The volume that VASP's r²SCAN+rVV10 gave after the learned potential's quench.", "known_error": "It was 4% from the measured density (root mean square) in 45 oxide glasses and dense films.", "caution": "Some of these results are doubtful; see the notes after them.", "g_per_cm3": 3.76, "notes_on_the_results": {"caution": ["In this cell, 10% of the volume lies over 2.2 Å from any atom, where another cell of this glass has 1%. Such holes can put the density, the conductivity and the dielectric constants far under a dense film's."]}}, "thermal_conductivity": {"method": "Calculated by the harmonic theory of Allen and Feldman, in r²SCAN+rVV10 without spin, by our plane-wave PAW DFT code. That relaxed the cell's atoms again at its volume, to 0.003 eV/Å, and found its force constants by perturbation theory, at 500 eV and Γ. They were interpolated to 4×4×4 wavevectors, with the long-ranged forces of the Born charges. A mode's diffusivity sums its couplings to the others by the heat flux, and we gave that sum's delta function a Gaussian's standard deviation of 1.1 meV, which is four spacings of the lower half of the modes. The modes have Bose–Einstein statistics, and the structure is frozen at every temperature. Anharmonicity, the long free paths of sound waves, any electrons' heat and a film's interfaces are left out.", "known_error": "It usually reads low, and it failed its check on films. For about 55 bulk oxide glasses at room temperature, it gave a median 0.8 of the measured value, and 0.65 to 1.1 for eight in ten. About a quarter of those were measured as diffusivities, which we multiplied by our own heat capacities. For 19 oxide and nitride films the median was 0.8 too, but that range was 0.5 to 1.6, and it predicted the changes between one laboratory's films no better than assuming none. In–Zn and In–Ga–Zn oxides read 0.45 to 0.75, and no oxide of Hf or Zr could be checked. Other temperatures are nearly unchecked, and the cold values can be much lower still, as Si₃N₄'s was at 100 K.", "at_300_k_w_per_m_k": 0.461, "along_x_y_and_z_at_300_k_w_per_m_k": [0.456, 0.475, 0.453], "by_temperature_w_per_m_k": {"100 K": 0.279, "150 K": 0.354, "200 K": 0.402, "250 K": 0.436, "300 K": 0.461, "400 K": 0.495, "500 K": 0.516, "600 K": 0.529}}, "dielectric_response": {"method": "Perturbation theory in r²SCAN+rVV10 by our DFT code, on a shifted 2×2×2 mesh, with the ions' part from the harmonic modes at Γ. One soft mode can dominate that part in a cell.", "known_error": "These weren't themselves checked against measurements. In 356 oxide cells both constants were a median 2% above those of a method in VASP, whose static constant erred by about 25% against measured oxides. That one was 1.6 to 1.8 times too high for five of nine films with much La or Zr, and only 0.4 to 0.6 of the four highest measured constants, those of Nb₂O₅, SrTa₂O₆, LaLuO₃ and a bismuth borate.", "electronic_dielectric_constant": 2.85, "static_dielectric_constant": 7.77, "mean_born_charges_e": {"Bi": 3.3, "Ge": 3.45, "Nb": 5.14, "O": -1.82}}, "run_times": ["r²SCAN+rVV10 relaxation, perturbation theory with a field and Allen–Feldman sums in our DFT code (98 atoms): 1,682 s on 16 vCPUs (AMD EPYC)."]}